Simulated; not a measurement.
{"title": "Dissociative adsorption, on bare Cu₂O(111): InMe₃ dissociates at its bond to Me", "sort": "dissociative adsorption", "process": "Steps of this sort occur in chemical vapour and atomic layer deposition. These molecules and this surface are one of many combinations that were calculated for comparison, and need not be a working process.", "equation": "InMe₃ → InMe₂* + Me*", "notation": "A star marks what is bound to the surface. Me is methyl.", "surface": "bare Cu₂O(111)", "molecules": ["InMe₃, trimethylindium (TMIn)"], "series": [{"series": "on several surfaces: InMe₃ dissociates at its bond to Me", "what_changes": "the surface", "here": "bare Cu₂O(111)"}, {"series": "on bare Cu₂O(111): MMe₃ dissociates at its bond to Me", "what_changes": "the central atom M", "here": "In"}], "method": {"slab": "The slab was cut from the bulk crystal, with 4 trilayers, of which the lowest 2 are held. Its back is bare and relaxed. The cell has r²SCAN+rVV10's own lattice constants. This is the stoichiometric face, whose singly bonded Cu have sunk sideways, 1.6 Å from their sites, and move easily. A face without them may be more stable, and wasn't tried. For this record DFT relaxed all but the 48 held atoms of the slab's 96 (Cu₆₄O₃₂), in a periodic cell of 11.96 by 11.96 Å at 120° (1.24 nm²) that is 25 Å high. Any DFT that went into making the slab beforehand, as for its lattice constants, was done in our DFT code, another plane-wave PAW code.", "dft": "Plane-wave PAW DFT in VASP 6.6.1, with a cutoff of 500 eV, the Γ point alone, Gaussian smearing of 0.01 eV and a dipole correction. Each gas is one molecule in a box, at the same cutoff. The PAW datasets are VASP's C_GW_new, Cu_GW, H_GW, In_d and O_GW_new, whose projectors are applied in real space on slabs. Structures were converged on r²SCAN+rVV10's own forces, to 0.03 eV/Å unless a doubt says otherwise, by our optimiser, in which a learned potential only chooses the next point. Each energy is then a single point from a fresh start, with its total moment held at a whole number. Where a closed shell on a slab had orbitals that polarise easily, or a narrow gap, a start with opposed moments was tried too, and a triplet if that won, if the gap was narrow or, in r²SCAN+rVV10, if one atom had filled and empty levels close together. A molecule with a small gap was tried at other total moments. Other methods began from r²SCAN+rVV10's moments, and on a slab kept an open shell's total. The lowest state is given, and that search can miss a lower one. The values in HSE06-D3(BJ), rev-vdW-DF2 and RPBE are such single points on r²SCAN+rVV10's structures, and not those methods' own minima or saddles. RPBE has no dispersion term, so can put a state that dispersion binds, as it does a large adsorbed molecule, far too high. Short launches in RPBE start each run, seed its spins, and print the charges of r²SCAN+rVV10's orbitals, which they then hold still. Their energies and forces, of which VASP can warn, aren't used.", "search": "Paths were searched with the potential PET-MAD (PET-MAD-S 1.6, learned from r²SCAN without spin), with D3(BJ) added. From 16 choices of reacting atoms it relaxed 224 poses with the bonds half made, tried to climb from 33 of them to saddles, and drove the bonds from 20 other starts, and found 19 paths, repeats included. The choices were of these sorts: with the molecule's In brought to an O atom bonded to three Cu, and its C to a Cu atom bonded to three Cu and one O; with the molecule's In brought to an O atom bonded to four Cu, and its C to a Cu atom bonded to three Cu and one O. A second learned potential made 164 further searches for saddles and relaxed 200 poses of the adsorbed gas. The path that is given began as the second potential's proposal. 4 of the lowest paths were then tried in DFT. Each saddle has a negative curvature in DFT, and was followed down on both sides. A lower path, or another reaction altogether, may exist. Any barrier between the gas and the path's start wasn't searched for in DFT."}, "known_errors": ["This sort of step missed our check against measurements. Against 2 measured activation energies of water's and methanol's sticking on Si(001), with zero-point terms added, r²SCAN+rVV10 was off by 0.45 eV on average (123% of their mean size), and too low in each. On the same structures the error was 0.27 eV (74%) in HSE06-D3(BJ), 0.33 eV (92%) in rev-vdW-DF2, 0.15 eV (40%) in RPBE. An apparent activation energy of sticking is only a rough measure of the saddle's energy from the gas. No precursor was checked. These checks, and any counts of repeated searches, are from calculations in our DFT code, another code. On our DFT code's structures for 81 cases, VASP's barriers and energies differed from that code's by a mean 0.016 eV in r²SCAN+rVV10 (1.4% of their mean size), by 0.009 eV or less in HSE06-D3(BJ) and RPBE (under 1%), and by 0.031 eV in rev-vdW-DF2 (3%). In the 38 quickest of 64 cases that were repeated whole, r²SCAN+rVV10's values differed by a median 0.013 eV (1%). But three of those searches ended with another path or site, and had values up to fourfold, or 1.5 eV, apart.", "In 97 random steps of this kind, searched with one potential, a second search with twice the tries found a path more than 0.1 eV lower, or one with no barrier, in 16, where barriers averaged 0.9 eV. Three slower ones hadn't ended, and neither search can find a mechanism that wasn't among its routes.", "In our DFT code, a finer k-mesh moved barriers and reaction energies by under 0.01 eV on average (under 1%), and by 0.17 eV at most.", "Energies are electronic ones, extrapolated to no smearing, with no zero-point, thermal or entropy terms and no spin–orbit coupling. They hold for this slab and coverage, and the slab's size wasn't varied for this case."], "doubts": ["Some of these results are doubtful; see the notes after them."], "reacting_bonds": {"site_and_mechanism": "with the molecule's In brought to an O atom bonded to three Cu, and its C to a Cu atom bonded to three Cu and one O", "bonds_to_form": ["In97–O94", "C98–Cu79"], "bonds_to_break": ["In97–C98"]}, "outcome": "One saddle was found on the path.", "values": [{"quantity": "barrier", "definition": "The energy of the saddle less that of the adsorbed complex. The path itself starts 0.39 eV above the latter, and no barrier between those two was calculated.", "eV": null}, {"quantity": "saddle's energy from the gas", "definition": "The energy of the saddle less that of the reactants apart. It's negative where the saddle lies below the gas's level.", "eV": null}, {"quantity": "reverse barrier", "definition": "The energy of the saddle less that of the path's end.", "eV": null}, {"quantity": "adsorption energy", "definition": "The energy of the adsorbed complex less that of the reactants apart. It's negative where the gas binds. The value includes a change of the surface's own, in which Cu64–Cu77, Cu77–Cu84, Cu77–Cu91, Cu79–Cu87 and Cu79–Cu89 parted. Only places near the reacting sites were searched.", "eV": {"r²SCAN+rVV10": -2.05, "HSE06-D3(BJ)": -2.14, "rev-vdW-DF2": -1.73, "RPBE": -0.49}, "agreement": "The slab's 3 methods with dispersion agree on the sign, and span 0.41 eV, or 20% of r²SCAN+rVV10's value. RPBE, without dispersion, has the same sign as r²SCAN+rVV10."}, {"quantity": "reaction energy", "definition": "The energy of the path's end less that of the reactants apart. It's negative where the step releases energy. The product is the minimum in which this path ends, and may not be the lowest.", "eV": {"r²SCAN+rVV10": -1.95, "HSE06-D3(BJ)": -2.12, "rev-vdW-DF2": -1.71, "RPBE": -0.62}, "agreement": "The slab's 3 methods with dispersion agree on the sign, and span 0.41 eV, or 21% of r²SCAN+rVV10's value. RPBE, without dispersion, has the same sign as r²SCAN+rVV10."}], "notes": ["This or another case's search met a form of the surface 0.12 eV below the one that it began from, and energies count from the lower. A state that doesn't share that form may be too high by about as much.", "A separate search over sites and conformers found no product of this equation alone that lies more than 0.05 eV below this path's.", "DFT's first path had no barrier, and ended on the surface, before anything left, at -1.85 eV from the reactants apart in r²SCAN+rVV10. It then tried the proposed paths whose products the potential put lower. This record gives the second path. The first's last energy is -1.85 eV.", "No rate is given, since the barrier or the vibrations that were calculated don't support one.", "HSE06-D3(BJ)'s exact exchange is on VASP's coarser grid (PRECFOCK = Fast). "], "states": {"about": "All of these are r²SCAN+rVV10's, unless a key names another method. An atom's number is its place in the cell, and a bonded neighbour is any atom within about 1.3 times the sum of the covalent radii, which at a saddle can be a mere contact. Energies count from the surface before the step, with any arriving gas far away. An imaginary wavenumber is from DFT's curvature along a direction that the optimiser's model gave, so its size is roughly a lower limit. Stiff vibrations are the harmonic ones above 1300 cm⁻¹, of the atoms around the reacting bonds alone. A slab's gap and edges are those of the whole thin slab at its k-points, surface states and underside included, so they aren't the material's own. Where a molecule has no bound empty level, its LUMO is a state of its box. The dipole is the whole cell's, and is positive where its positive end is on top. Bader's charges are from VASP's smooth valence density, in basins that critic2 found, and in tests lay up to 0.23 e from those of our DFT code (about 6% of Si's, and 10% of H's). ", "in_order": [{"state": "the surface before the step", "is": "a minimum", "bonded_neighbours_Å": {"Cu79": "O71 1.89, Cu89 2.40, Cu87 2.43, Cu62 2.48, Cu82 2.53", "O94": "Cu89 1.80, Cu86 1.80, Cu82 1.81"}, "bader_charges_e": {"Cu79": 0.33, "O94": -1.03}, "gap_eV": {"r²SCAN+rVV10": 0.85, "HSE06-D3(BJ)": 2.02}, "band_edges_from_the_vacuum_eV": {"r²SCAN+rVV10": {"highest_filled": -5.04, "lowest_empty": -4.19}, "HSE06-D3(BJ)": {"highest_filled": -5.67, "lowest_empty": -3.65}}, "dipole_e_Å": 0.13}, {"state": "the arriving gas", "is": "a molecule of InC₃H₉", "lengths_Å": {"In97–C98": 2.17}, "stiff_vibrations_per_cm": [1442, 1448, 3023, 3103, 3124], "bonded_neighbours_Å": {"In97": "C98 2.17, C102 2.17, C106 2.17", "C98": "H101 1.09, H100 1.09, H99 1.09, In97 2.17"}, "bader_charges_e": {"In97": 1.19, "C98": -0.32}, "homo_lumo_gap_eV": {"r²SCAN+rVV10": 4.72, "HSE06-D3(BJ)": 5.37}}, {"state": "the adsorbed complex", "is": "a minimum off the path, the lowest that was found with the gas whole, which may lie at another site", "energy_eV": -2.05, "lengths_Å": {"In97–C98": 2.15, "C102–Cu77": 1.93, "In97–O94": 2.29}, "stiff_vibrations_per_cm": [1433, 1437, 3024, 3115, 3122], "bonded_neighbours_Å": {"Cu77": "O69 1.89, C102 1.93", "O94": "Cu82 1.82, Cu89 1.84, Cu86 1.85, In97 2.29", "In97": "C98 2.15, C106 2.16, C102 2.60, O94 2.29", "C98": "H99 1.09, H100 1.09, H101 1.09, In97 2.15", "C102": "H105 1.10, H103 1.10, H104 1.10, Cu77 1.93, In97 2.60"}, "bader_charges_e": {"Cu77": 0.37, "O94": -1.14, "In97": 1.28, "C98": -0.34, "C102": -0.33, "sum over the atoms from the gas": 0.25}, "gap_eV": {"r²SCAN+rVV10": 0.89, "HSE06-D3(BJ)": 2.06}, "dipole_e_Å": 0.41, "other_bonds_since_the_reactants": "Cu60–Cu79, Cu62–Cu89, Cu77–C102, Cu79–Cu88 and Cu79–Cu91 formed, and Cu64–Cu77, Cu77–Cu84, Cu77–Cu91, Cu79–Cu87 and Cu79–Cu89 parted"}, {"state": "the path's start", "is": "a minimum", "lengths_Å": {"In97–O94": 2.3, "C98–Cu79": 2.1, "In97–C98": 2.31}, "other_bonds_since_the_reactants": "Cu79–Cu87 and Cu79–Cu89 parted"}, {"state": "the saddle", "is": "a saddle", "lengths_Å": {"In97–O94": 2.28, "C98–Cu79": 2.04, "In97–C98": 2.37}, "angles_deg": {"C98–In97–O94": 85, "In97–C98–Cu79": 128}, "imaginary_wavenumber_per_cm": 271, "stiff_vibrations_per_cm": [1363, 2897, 3074, 3190], "bonded_neighbours_Å": {"Cu79": "O71 1.87, C98 2.04", "O94": "Cu86 1.82, Cu89 1.84, Cu82 1.86, In97 2.28", "In97": "C106 2.15, C102 2.16, C98 2.37, O94 2.28", "C98": "H99 1.08, H101 1.10, H100 1.10, Cu79 2.04, In97 2.37"}, "bader_charges_e": {"Cu79": 0.47, "O94": -1.14, "In97": 1.29, "C98": -0.49, "sum over the atoms from the gas": 0.16}, "gap_eV": {"r²SCAN+rVV10": 0.91, "HSE06-D3(BJ)": 2.08}, "dipole_e_Å": 0.4, "other_bonds_since_the_reactants": "Cu62–Cu79, Cu79–Cu87 and Cu79–Cu89 parted"}, {"state": "the path's end", "is": "a minimum", "energy_eV": -1.95, "lengths_Å": {"In97–O94": 2.17, "C98–Cu79": 1.9, "In97–C98": 2.92}, "stiff_vibrations_per_cm": [1443, 1445, 2915, 2998, 3039], "bonded_neighbours_Å": {"Cu79": "O71 1.87, C98 1.90, Cu82 2.72", "O94": "Cu86 1.83, Cu89 1.86, Cu82 1.88, In97 2.17", "In97": "C106 2.14, C102 2.14, O94 2.17", "C98": "H99 1.10, H101 1.10, H100 1.11, Cu79 1.90"}, "bader_charges_e": {"Cu79": 0.38, "O94": -1.16, "In97": 1.32, "C98": -0.25, "sum over the atoms from the gas": 0.32}, "gap_eV": {"r²SCAN+rVV10": 0.87, "HSE06-D3(BJ)": 1.95}, "dipole_e_Å": 0.65, "other_bonds_since_the_reactants": "Cu79–Cu87 and Cu79–Cu89 parted"}]}, "structures": {"about": "Positions in Å of the reacting groups and the atoms that hold them, with the vacuum along +z. The slab is periodic in its plane, so two bonded atoms may be printed a cell apart. The minima and saddles are r²SCAN+rVV10's.", "the path's start": "O71 -0.23 10.63 12.19; Cu79 -0.45 10.56 14.04; Cu82 -2.14 8.20 13.62; Cu86 -4.93 7.99 13.86; Cu89 -3.56 10.78 13.70; O94 -3.57 9.08 14.40; In97 -3.04 9.15 16.63; C98 -1.07 10.18 16.01; H99 -0.36 10.57 16.73; H100 -1.61 10.98 15.46; H101 -0.69 9.29 15.46; C102 -2.75 7.02 16.88; H103 -1.82 6.71 16.38; H104 -3.58 6.48 16.43; H105 -2.68 6.73 17.93; C106 -4.53 10.60 17.21; H107 -4.49 10.84 18.28; H108 -4.37 11.53 16.65; H109 -5.52 10.22 16.98", "the saddle": "O71 -0.22 10.63 12.18; Cu79 -0.41 10.52 14.04; Cu82 -2.14 8.21 13.62; Cu86 -4.93 7.98 13.88; Cu89 -3.59 10.77 13.71; O94 -3.57 9.07 14.42; In97 -3.05 9.14 16.65; C98 -1.03 10.16 15.94; H99 -0.36 10.58 16.68; H100 -1.72 10.86 15.44; H101 -0.77 9.17 15.53; C102 -2.70 7.02 16.92; H103 -1.83 6.72 16.32; H104 -3.57 6.45 16.58; H105 -2.50 6.77 17.96; C106 -4.47 10.64 17.25; H107 -4.38 10.89 18.31; H108 -4.30 11.55 16.66; H109 -5.49 10.28 17.06", "the path's end": "O71 -0.23 10.63 12.16; Cu79 -0.50 10.43 14.01; Cu82 -2.07 8.25 13.63; Cu86 -4.95 7.99 13.83; Cu89 -3.41 10.78 13.64; O94 -3.58 9.08 14.37; In97 -3.43 9.21 16.53; C98 -0.77 10.21 15.88; H99 0.09 10.54 16.49; H100 -1.61 10.85 16.20; H101 -0.92 9.16 16.14; C102 -2.89 7.21 17.06; H103 -2.04 6.89 16.44; H104 -3.74 6.55 16.85; H105 -2.63 7.13 18.11; C106 -4.38 11.06 16.98; H107 -4.23 11.35 18.02; H108 -3.97 11.84 16.32; H109 -5.45 10.97 16.78"}, "notes_on_the_results": {"doubts": ["As the surface before the step was relaxed, Cu79–Cu89 formed, so it may differ from its description."]}, "run_times": ["search for the step's paths with the learned potential PET-MAD and D3(BJ) (109 atoms): 7,215 s on 16 vCPUs (AMD EPYC).", "first guesses at the step's saddles with the learned potential PET-MAD and D3(BJ) (109 atoms): 816 s on 16 vCPUs (AMD EPYC).", "searches for saddles and their ends with a learned potential, and not DFT, 3 runs (109 atoms): 17 to 181 s each on one shared H100.", "turning groups about their bonds, with no energies: 2 s on 4 vCPUs (AMD EPYC).", "relaxations with a learned potential, and not DFT, 2 runs (109 atoms): 24 to 57 s each on one shared H100.", "checks of the proposed structures with the learned potential PET-MAD and D3(BJ), 2 runs (109 atoms): 23 to 435 s each on 8 vCPUs (AMD EPYC, Intel Xeon).", "r²SCAN+rVV10 relaxation in VASP, with the learned potential PET-MAD choosing the steps, 20 runs (96 to 109 atoms): 455 to 3,299 s each on 32 vCPUs (AMD EPYC, Intel Xeon).", "r²SCAN+rVV10 single point in VASP, after a rough start in RPBE, 26 runs (96 to 109 atoms): 1,678 to 4,535 s each on 32 vCPUs (AMD EPYC, Intel Xeon).", "r²SCAN+rVV10 relaxation of a molecule in VASP, with the learned potential PET-MAD choosing the steps (13 atoms): 1,842 s on 8 vCPUs (AMD EPYC).", "r²SCAN+rVV10 single point of a molecule in VASP, after a rough start in RPBE (13 atoms): 201 s on 8 vCPUs (AMD EPYC).", "r²SCAN+rVV10 search for saddles and their ends in VASP, with the learned potential PET-MAD choosing the steps, 2 runs (109 atoms): 5,605 to 41,097 s each on 32 vCPUs (AMD EPYC).", "search for the lowest product with the learned potential PET-MAD and D3(BJ) (109 atoms): 471 s on 16 vCPUs (Intel Xeon).", "rev-vdW-DF2 single point in VASP, after a rough start in RPBE, 8 runs (96 to 109 atoms): 913 to 1,524 s each on 16 vCPUs (AMD EPYC, Intel Xeon).", "RPBE single point in VASP, after a rough start in RPBE, 8 runs (96 to 109 atoms): 693 to 1,168 s each on 16 vCPUs (AMD EPYC, Intel Xeon).", "HSE06-D3(BJ) single point in VASP, after a rough start in RPBE, 8 runs (96 to 109 atoms): 3,506 to 6,575 s each on 32 vCPUs (AMD EPYC, Intel Xeon).", "rev-vdW-DF2 single point of a molecule in VASP, after a rough start in RPBE (13 atoms): 94 s on 8 vCPUs (Intel Xeon).", "RPBE single point of a molecule in VASP, after a rough start in RPBE (13 atoms): 39 s on 8 vCPUs (AMD EPYC).", "HSE06-D3(BJ) single point of a molecule in VASP, after a rough start in RPBE (13 atoms): 58 s on 8 vCPUs (Intel Xeon).", "r²SCAN+rVV10 force constants by finite differences in VASP, 7 runs (96 to 109 atoms): 4,463 to 18,425 s each on 32 vCPUs (AMD EPYC, Intel Xeon).", "r²SCAN+rVV10 force constants by finite differences in VASP, 2 runs (13 atoms): 2,560 to 2,768 s each on 8 vCPUs (AMD EPYC).", "r²SCAN+rVV10 relaxation in VASP, with the learned potential PET-MAD choosing the steps (96 atoms): 1,267 s on 16 vCPUs (AMD EPYC)."]}